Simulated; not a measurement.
{"material": "Au(001) on V-ended VB₂(0001) (aluminium diboride structure)", "family": "metal films on borides", "design": {"metal": "Au(001)", "substrate": "VB2(0001):V"}, "interface": "Au(001) on V-ended VB₂(0001) (aluminium diboride structure)", "metal_structure": "fcc", "model": "A clean film on a clean face, at 0 K. It is strained to a common cell with at least six of its atoms to a layer, and never to a smaller one or a multiple of that, even where the two lattices match, so it usually meets the face at many different sites. The work of adhesion is the work to part them, or twice the metal's surface energy if that is less. The contact angle follows from it by the Young–Dupré equation.", "method": "r²SCAN+rVV10 with PAW at 450 eV, in the DFT code. The learned potential PET-MAD searched for the face's reconstruction and the film's placing, and DFT relaxed the lowest that it found, with the ceramic's lower half held and the film's outer layers rigid. There is no dipole correction. Each material's crystal and surface energy, and an insulator's band edges, were calculated once beforehand, and aren't among this design's timed runs.", "check_against_measurements": {"summary": "The work of adhesion was compared with published wetting, mostly read at second hand (Samsonov 1973, Passerone 2006 and 2007, and others). Nearly all is of liquid drops, whose works were divided by 0.78, the median ratio of the liquids' measured tensions to the calculated surface energies. On 18 pairs, changes were 1.21 J/m² off, against 1.36 for predicting none. All 18 were calculated to wet fully, though 13 were measured at over 90°, perhaps on oxidised faces. Each value is then twice the metal's surface energy, whatever the substrate. With one disputed pair, Cu on TiB₂, the method is no better than predicting no change. The height is unchecked. Those pairs are all on TiB₂, ZrB₂ and HfB₂, so the other borides are unchecked, as are films of Sb, Bi and compounds.", "properties": {"work of adhesion": {"bar": "missed, with an error in a change of 1.21 J/m² where at most 0.45 was allowed, and 55% of signs right where 80% were needed", "least_change_taken_as_resolved": "1.3 J/m²"}}}, "caution": "Some of these results are doubtful; see the notes after them.", "work_of_adhesion_J_per_m2": 2.79, "work_to_part_J_per_m2": 4.0, "work_to_part_before_sides_relax_J_per_m2": 4.39, "work_to_part_by_PET_MAD_J_per_m2": 3.61, "contact_angle_degrees": 0, "metal_surface_energy_J_per_m2": 1.39, "ceramic_surface_energy_mean_of_both_faces_J_per_m2": 3.79, "first_layer_above_highest_ceramic_atom_angstrom": 2.08, "first_layer_to_nearest_ceramic_atom": {"Au–B": {"least_angstrom": 3.38, "mean_angstrom": 3.47}, "Au–V": {"least_angstrom": 2.61, "mean_angstrom": 2.66}}, "area_angstrom2": 92.5, "film_principal_strains": [0.029, -0.0278], "angle_as_laid_between_film_shortest_in_plane_bond_and_face_shortest_repeat_degrees": 13.9, "k_mesh": [3, 3, 1], "structure_relaxed_by_PET_MAD": {"cell_angstrom": [[-8.95, 0.0, 0.0], [2.983, -10.335, 0.0], [0.0, 0.0, 27.127]], "elements": ["B", "B", "B", "B", "B", "B", "B", "B", "B", "B", "B", "B", "B", "B", "B", "B", "B", "B", "B", "B", "B", "B", "B", "B", "V", "V", "V", "V", "V", "V", "V", "V", "V", "V", "V", "V", "B", "B", "B", "B", "B", "B", "B", "B", "B", "B", "B", "B", "B", "B", "B", "B", "B", "B", "B", "B", "B", "B", "B", "B", "V", "V", "V", "V", "V", "V", "V", "V", "V", "V", "V", "V", "B", "B", "B", "B", "B", "B", "B", "B", "B", "B", "B", "B", "B", "B", "B", "B", "B", "B", "B", "B", "B", "B", "B", "B", "V", "V", "V", "V", "V", "V", "V", "V", "V", "V", "V", "V", "Au", "Au", "Au", "Au", "Au", "Au", "Au", "Au", "Au", "Au", "Au", "Au", "Au", "Au", "Au", "Au", "Au", "Au", "Au", "Au", "Au", "Au", "Au", "Au", "Au", "Au", "Au", "Au", "Au", "Au", "Au", "Au", "Au", "Au", "Au", "Au", "Au", "Au", "Au", "Au", "Au", "Au", "Au", "Au"], "positions_angstrom": [[-4.475, -6.028, 5.5], [-5.967, -3.444, 5.5], [-7.458, -0.861, 5.5], [-1.492, -6.028, 5.5], [-2.983, -3.444, 5.5], [-4.475, -0.861, 5.5], [-2.983, -8.612, 5.5], [1.492, -6.028, 5.5], [0.0, -3.444, 5.5], [-1.492, -0.861, 5.5], [0.0, -8.612, 5.5], [-5.967, -8.612, 5.5], [-2.983, -6.889, 5.5], [-4.475, -4.306, 5.5], [-5.967, -1.722, 5.5], [0.0, -6.889, 5.5], [-1.492, -4.306, 5.5], [-2.983, -1.722, 5.5], [-1.492, -9.473, 5.5], [-5.967, -6.889, 5.5], [-7.458, -4.306, 5.5], [0.0, -1.722, 5.5], [1.492, -9.473, 5.5], [-4.475, -9.473, 5.5], [-4.475, -7.751, 7.028], [-5.967, -5.167, 7.028], [-7.459, -2.584, 7.028], [-1.492, -7.751, 7.028], [-2.984, -5.167, 7.028], [-4.475, -2.584, 7.028], [-2.984, -10.335, 7.028], [1.492, -7.751, 7.028], [-0.0, -5.167, 7.028], [-1.492, -2.584, 7.028], [-0.0, -10.335, 7.028], [2.983, -10.335, 7.028], [-4.475, -6.029, 8.507], [-5.967, -3.445, 8.507], [-7.459, -0.861, 8.507], [-1.492, -6.029, 8.507], [-2.983, -3.445, 8.507], [-4.475, -0.861, 8.507], [-2.983, -8.612, 8.507], [1.492, -6.029, 8.507], [0.0, -3.445, 8.507], [-1.492, -0.861, 8.507], [0.0, -8.612, 8.507], [-5.967, -8.612, 8.507], [-2.983, -6.89, 8.507], [-4.475, -4.306, 8.507], [-5.967, -1.722, 8.507], [-0.0, -6.89, 8.507], [-1.492, -4.306, 8.507], [-2.983, -1.722, 8.507], [-1.492, -9.474, 8.507], [-5.967, -6.89, 8.507], [-7.459, -4.306, 8.507], [-0.0, -1.722, 8.507], [1.492, -9.474, 8.507], [-4.475, -9.474, 8.507], [-4.478, -7.751, 10.009], [-5.964, -5.166, 9.998], [-7.458, -2.581, 9.999], [-1.494, -7.752, 10.006], [-2.982, -5.167, 10.006], [-4.471, -2.581, 10.004], [-5.969, 0.001, 10.008], [1.492, -7.75, 10.007], [0.0, -5.167, 9.999], [-1.489, -2.582, 10.008], [-2.982, 0.001, 10.009], [-0.001, 0.001, 10.011], [-4.479, -6.025, 11.546], [-5.962, -3.438, 11.524], [-7.461, -0.864, 11.547], [-1.491, -6.028, 11.542], [-2.974, -3.442, 11.543], [-4.473, -0.859, 11.545], [-2.994, -8.614, 11.542], [1.493, -6.023, 11.532], [0.005, -3.445, 11.531], [-1.489, -0.86, 11.549], [-0.004, -8.611, 11.542], [-5.973, -8.611, 11.551], [-2.992, -6.89, 11.542], [-4.468, -4.3, 11.527], [-5.965, -1.718, 11.536], [-0.004, -6.889, 11.533], [-1.488, -4.306, 11.536], [-2.977, -1.719, 11.545], [-1.498, -9.474, 11.541], [-5.969, -6.884, 11.54], [-7.455, -4.302, 11.525], [0.001, -1.722, 11.539], [1.489, -9.47, 11.549], [-4.485, -9.475, 11.549], [-4.494, -7.755, 12.954], [-5.964, -5.133, 12.905], [-7.454, -2.595, 12.911], [-1.513, -7.759, 12.931], [-2.978, -5.17, 12.938], [-4.468, -2.584, 12.929], [-5.981, -0.003, 12.945], [1.484, -7.729, 12.938], [0.016, -5.162, 12.914], [-1.462, -2.593, 12.951], [-2.98, 0.006, 12.947], [-0.005, -0.01, 12.964], [-6.037, -17.205, 14.966], [-10.484, -9.511, 15.01], [-8.852, -12.029, 15.044], [-10.425, -14.602, 14.996], [-9.04, -17.236, 15.037], [-10.488, -19.84, 15.082], [-11.925, -12.189, 15.005], [-12.076, -17.007, 15.019], [-4.473, -19.733, 15.047], [-14.81, -12.204, 15.083], [-7.38, -14.677, 15.021], [-5.382, -17.076, 17.536], [-6.262, -19.947, 17.461], [-6.606, -10.608, 17.422], [-7.441, -13.322, 17.431], [-8.14, -16.157, 17.43], [-8.959, -19.002, 17.391], [-10.219, -12.506, 17.414], [-11.02, -15.388, 17.488], [-11.694, -18.229, 17.439], [-12.894, -11.473, 17.457], [-13.67, -14.265, 17.356], [-7.268, -18.077, 19.576], [-11.065, -10.561, 19.576], [-8.352, -11.501, 19.576], [-9.166, -14.319, 19.576], [-9.98, -17.138, 19.576], [-10.793, -19.956, 19.576], [-11.878, -13.38, 19.576], [-12.692, -16.198, 19.576], [-4.555, -19.017, 19.576], [-14.59, -12.44, 19.576], [-6.454, -15.259, 19.576], [-5.505, -17.138, 21.626], [-6.318, -19.956, 21.626], [-6.589, -10.561, 21.626], [-7.403, -13.38, 21.626], [-8.217, -16.198, 21.626], [-9.03, -19.017, 21.626], [-10.115, -12.44, 21.626], [-10.929, -15.259, 21.626], [-11.743, -18.077, 21.626], [-12.828, -11.501, 21.626], [-13.641, -14.319, 21.626]]}, "structure_relaxed_by_DFT": {"cell_angstrom": [[-8.95, 0.0, 0.0], [2.983, -10.335, 0.0], [0.0, 0.0, 27.127]], "elements": ["B", "B", "B", "B", "B", "B", "B", "B", "B", "B", "B", "B", "B", "B", "B", "B", "B", "B", "B", "B", "B", "B", "B", "B", "V", "V", "V", "V", "V", "V", "V", "V", "V", "V", "V", "V", "B", "B", "B", "B", "B", "B", "B", "B", "B", "B", "B", "B", "B", "B", "B", "B", "B", "B", "B", "B", "B", "B", "B", "B", "V", "V", "V", "V", "V", "V", "V", "V", "V", "V", "V", "V", "B", "B", "B", "B", "B", "B", "B", "B", "B", "B", "B", "B", "B", "B", "B", "B", "B", "B", "B", "B", "B", "B", "B", "B", "V", "V", "V", "V", "V", "V", "V", "V", "V", "V", "V", "V", "Au", "Au", "Au", "Au", "Au", "Au", "Au", "Au", "Au", "Au", "Au", "Au", "Au", "Au", "Au", "Au", "Au", "Au", "Au", "Au", "Au", "Au", "Au", "Au", "Au", "Au", "Au", "Au", "Au", "Au", "Au", "Au", "Au", "Au", "Au", "Au", "Au", "Au", "Au", "Au", "Au", "Au", "Au", "Au"], "positions_angstrom": [[-4.475, -6.028, 5.5], [-5.967, -3.444, 5.5], [-7.458, -0.861, 5.5], [-1.492, -6.028, 5.5], [-2.983, -3.444, 5.5], [-4.475, -0.861, 5.5], [-2.983, -8.612, 5.5], [1.492, -6.028, 5.5], [0.0, -3.444, 5.5], [-1.492, -0.861, 5.5], [0.0, -8.612, 5.5], [-5.967, -8.612, 5.5], [-2.983, -6.889, 5.5], [-4.475, -4.306, 5.5], [-5.967, -1.722, 5.5], [0.0, -6.889, 5.5], [-1.492, -4.306, 5.5], [-2.983, -1.722, 5.5], [-1.492, -9.473, 5.5], [-5.967, -6.889, 5.5], [-7.458, -4.306, 5.5], [0.0, -1.722, 5.5], [1.492, -9.473, 5.5], [-4.475, -9.473, 5.5], [-4.475, -7.751, 7.028], [-5.967, -5.167, 7.028], [-7.459, -2.584, 7.028], [-1.492, -7.751, 7.028], [-2.984, -5.167, 7.028], [-4.475, -2.584, 7.028], [-2.984, -10.335, 7.028], [1.492, -7.751, 7.028], [-0.0, -5.167, 7.028], [-1.492, -2.584, 7.028], [-0.0, -10.335, 7.028], [2.983, -10.335, 7.028], [-4.475, -6.029, 8.507], [-5.967, -3.445, 8.507], [-7.459, -0.861, 8.507], [-1.492, -6.029, 8.507], [-2.983, -3.445, 8.507], [-4.475, -0.861, 8.507], [-2.983, -8.612, 8.507], [1.492, -6.029, 8.507], [0.0, -3.445, 8.507], [-1.492, -0.861, 8.507], [0.0, -8.612, 8.507], [-5.967, -8.612, 8.507], [-2.983, -6.89, 8.507], [-4.475, -4.306, 8.507], [-5.967, -1.722, 8.507], [0.0, -6.89, 8.507], [-1.492, -4.306, 8.507], [-2.983, -1.722, 8.507], [-1.492, -9.474, 8.507], [-5.967, -6.89, 8.507], [-7.459, -4.306, 8.507], [0.0, -1.722, 8.507], [1.492, -9.474, 8.507], [-4.475, -9.474, 8.507], [-4.483, -7.751, 10.02], [-5.966, -5.164, 10.008], [-7.458, -2.582, 10.009], [-1.497, -7.751, 10.016], [-2.982, -5.167, 10.015], [-4.471, -2.577, 10.01], [-5.973, 0.0, 10.016], [1.489, -7.75, 10.016], [0.002, -5.167, 10.01], [-1.49, -2.58, 10.014], [-2.984, 0.002, 10.016], [-0.002, -0.001, 10.02], [-4.482, -6.024, 11.549], [-5.961, -3.435, 11.521], [-7.465, -0.865, 11.553], [-1.491, -6.027, 11.547], [-2.974, -3.44, 11.535], [-4.475, -0.852, 11.54], [-3.002, -8.612, 11.54], [1.492, -6.021, 11.528], [0.005, -3.443, 11.525], [-1.491, -0.858, 11.543], [-0.007, -8.608, 11.546], [-5.976, -8.613, 11.547], [-2.996, -6.89, 11.549], [-4.468, -4.299, 11.528], [-5.966, -1.715, 11.537], [-0.006, -6.888, 11.544], [-1.487, -4.306, 11.539], [-2.977, -1.716, 11.539], [-1.501, -9.472, 11.544], [-5.971, -6.883, 11.542], [-7.454, -4.3, 11.538], [-0.0, -1.72, 11.545], [1.487, -9.469, 11.55], [-4.49, -9.476, 11.555], [-4.507, -7.758, 12.925], [-5.964, -5.137, 12.885], [-7.453, -2.593, 12.895], [-1.528, -7.763, 12.899], [-2.983, -5.167, 12.9], [-4.461, -2.576, 12.885], [-5.984, 0.005, 12.913], [1.493, -7.726, 12.908], [0.014, -5.154, 12.894], [-1.47, -2.588, 12.911], [-2.978, 0.005, 12.911], [-0.017, -0.003, 12.935], [-6.076, -17.203, 14.922], [-10.498, -9.51, 14.989], [-8.82, -12.004, 15.04], [-10.407, -14.573, 14.958], [-9.076, -17.248, 15.016], [-10.502, -19.868, 15.079], [-11.898, -12.179, 14.973], [-12.123, -16.953, 15.027], [-4.497, -19.692, 15.05], [-14.792, -12.255, 15.082], [-7.399, -14.697, 14.997], [-5.345, -17.094, 17.449], [-6.24, -20.007, 17.394], [-6.583, -10.649, 17.343], [-7.417, -13.354, 17.384], [-8.114, -16.186, 17.357], [-8.935, -19.026, 17.321], [-10.21, -12.592, 17.338], [-11.012, -15.457, 17.396], [-11.675, -18.288, 17.347], [-12.869, -11.493, 17.392], [-13.65, -14.281, 17.159], [-7.247, -18.116, 19.429], [-11.044, -10.599, 19.429], [-8.332, -11.539, 19.429], [-9.146, -14.357, 19.429], [-9.959, -17.176, 19.429], [-10.773, -19.995, 19.429], [-11.858, -13.418, 19.429], [-12.671, -16.236, 19.429], [-4.535, -19.055, 19.429], [-14.57, -12.478, 19.429], [-6.433, -15.297, 19.429], [-5.484, -17.176, 21.479], [-6.298, -19.995, 21.479], [-6.569, -10.599, 21.479], [-7.382, -13.418, 21.479], [-8.196, -16.236, 21.479], [-9.01, -19.055, 21.479], [-10.095, -12.478, 21.479], [-10.908, -15.297, 21.479], [-11.722, -18.116, 21.479], [-12.807, -11.539, 21.479], [-13.621, -14.357, 21.479]]}, "work_of_adhesion_is_capped": "The calculated work to part is larger than the metal's own work of cohesion, so the work of adhesion is the latter. The work to part is the interface's, and a margin of under about 0.1 J/m² doesn't settle which would break first.", "notes_on_the_results": {"warnings": ["The first layer's atoms have moved sideways against one another by 1.0 Å in rms, so that layer has turned or rearranged under the rest of the film, and the results are for that structure. In PET-MAD this placing takes 3.61 J/m² to part, against a median of 3.61 for all 16."]}, "run_times": ["search of a film's placings with PET-MAD (152 atoms): 183 s on 16 vCPUs (Intel Xeon).", "r²SCAN+rVV10 relaxation of a slab, 6 runs (44 to 152 atoms): 37 to 827 s each on 16 vCPUs (AMD EPYC, Intel Xeon)."]}